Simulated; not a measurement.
{"material": "amorphous B₄₆N₄₆H₈ at 2.975 g/cm³", "nominal_atomic_percent": {"B": 46.0, "H": 8.0, "N": 46.0}, "how_its_cells_were_made": "Learned potentials (NEPs) cooled 6 melts of about 106 atoms (starting temperature 4000 K) at 140 to 560 K/ps, at the stated density. Of several coolings of each, the amorphous one of lowest energy was annealed by the learned potential PET-MAD. The amorphous ones were 3 from NEP89. VASP, in r²SCAN+rVV10 without spin, then relaxed each glass's atoms at 0 K. Springs hindered gas molecules from forming while it was hot. The density is an input. So fast a quench leaves far more dangling bonds than a real film has, and the composition may really crystallise or unmix.", "cells": 3, "density": {"method": "It's an input.", "g_per_cm3": 2.97}, "pressure": {"method": "The static pressure at that density, in r²SCAN+rVV10 by our DFT code.", "known_error": "It was within 1.5 GPa of VASP's in 19 films. It depends on the quench, and isn't a prediction of a deposited film's stress.", "caution": "Some of these results are doubtful; see the notes after them.", "gpa": 11.1, "notes_on_the_results": {"caution": ["At this density the quenched network is strongly compressed, so the values below aren't those of a film that is free of stress."]}}, "thermal_conductivity": {"method": "Calculated by the harmonic theory of Allen and Feldman, in r²SCAN+rVV10 without spin, by our plane-wave PAW DFT code. That relaxed each cell's atoms again at its volume, to 0.003 eV/Å, and found its force constants by perturbation theory, at 500 eV and the k-point (¼, ¼, ¼). They were interpolated to 4×4×4 wavevectors, with the long-ranged forces of the Born charges. A mode's diffusivity sums its couplings to the others by the heat flux, and we gave that sum's delta function a Gaussian's standard deviation of 2.5 to 2.6 meV, which is four spacings of the lower half of the modes. The modes have Bose–Einstein statistics, and the structure is frozen at every temperature. Anharmonicity, the long free paths of sound waves, any electrons' heat and a film's interfaces are left out.", "known_error": "It failed its check, and can read far too low. For 17 films of silicon nitride, silicon and carbon at room temperature, it gave a median 0.7 of the measured value, and 0.4 to 1.0 for eight in ten. It told them apart no better than one constant does. Hydrogenated silicon came out at a third of the measured value, and a bulk diamond-like carbon at under a tenth. Three carbon films read 0.8 to 1.5 at room temperature, and 0.4 to 0.9 at 100 K.", "numerical_tests": "In tests on ten networks' cells, more k-points moved the value at 300 K by 1% or less, and the Born charges' forces by up to 3%. Twice the atoms raised silicon's by 11%. VASP's force constants, with our own sum, agreed within about 1% in one cell.", "cautions": ["Some of these results are doubtful; see the notes after them."], "at_300_k_w_per_m_k": 2.05, "its_standard_error_over_the_cells": 0.07, "by_cell_at_300_k_w_per_m_k": {"1": 1.91, "2": 2.16, "3": 2.07}, "thermal_diffusivity_at_300_k_mm2_per_s": 0.861, "by_temperature_w_per_m_k": {"100 K": 0.476, "150 K": 0.894, "200 K": 1.32, "250 K": 1.71, "300 K": 2.05, "400 K": 2.56, "500 K": 2.9, "600 K": 3.13}, "notes_on_the_results": {"cautions": ["In cells 2 and 3, halving or doubling the Gaussian changes the value at 300 K by 12 to 15%.", "In every cell, halving or doubling the Gaussian changes the value at 100 K by 32 to 45%."]}}, "minimum_thermal_conductivity": {"method": "Cahill and Pohl's formula, for comparison, with the speeds of sound from Voigt's averages of VASP's r²SCAN+rVV10 elastic constants. For those a learned potential proposed how the ions follow a strain.", "known_error": "For 17 films, the value at 300 K was a median 0.75 of the measured one, and 0.55 to 1.5 for eight in ten. It told them apart no better than one constant does.", "longitudinal_and_transverse_speeds_km_per_s": [13.5, 8.01], "at_300_k_w_per_m_k": 2.0, "at_high_temperature_w_per_m_k": 4.8}, "thermodynamics": {"method": "Our harmonic sums over the same r²SCAN+rVV10 modes of our DFT code, at constant volume.", "known_error": "They weren't checked against measurements. They leave out anharmonicity, expansion, the glass transition and the configurational entropy.", "heat_capacity_j_per_g_k": {"100 K": 0.0927, "150 K": 0.24, "200 K": 0.422, "250 K": 0.614, "300 K": 0.799, "400 K": 1.11, "500 K": 1.35, "600 K": 1.53}, "vibrational_entropy_at_300_k_j_per_k_and_mole_of_atoms": 4.96, "zero_point_energy_mev_per_atom": 165.0}, "vibrations": {"method": "Our sums over the same harmonic r²SCAN+rVV10 modes and Allen–Feldman diffusivities of our DFT code, with the cells pooled. A participation ratio is 1 where all atoms share a mode's energy equally.", "known_error": "They weren't checked against measurements. In four cells of various glasses, VASP's wavenumbers agreed within about 5 cm⁻¹ (root mean square). So small a cell describes the lowest band poorly, and overstates a localised mode's participation ratio.", "columns": ["per cent of the modes", "their mean diffusivity in mm²/s", "per cent of the conductivity at 300 K", "their mean participation ratio at Γ", "per cent of the infrared intensity at Γ, by the Born charges of every cell"], "by_wavenumber_per_cm": {"0 to 200": [1.3, 3.8, 15.5, 0.18, 0.2], "200 to 400": [10.2, 1.091, 29.3, 0.39, 1.3], "400 to 600": [17.3, 0.785, 27.0, 0.49, 3.6], "600 to 800": [19.3, 0.694, 18.2, 0.48, 8.6], "800 to 1000": [17.8, 0.47, 6.9, 0.39, 19.0], "1000 to 1200": [16.2, 0.31, 2.4, 0.35, 31.3], "1200 to 1400": [10.1, 0.229, 0.6, 0.23, 18.9], "1400 to 1600": [4.8, 0.145, 0.1, 0.09, 10.9], "1600 to 1800": [0.2, 0.025, 0.0, 0.02, 0.5], "1800 to 2000": [0.2, 0.008, 0.0, 0.01, 0.4], "2000 to 2200": [0.1, 0.0, 0.0, 0.01, 0.0], "2200 to 2400": [0.4, 0.008, 0.0, 0.01, 1.7], "2600 to 2800": [0.1, 0.007, 0.0, 0.01, 0.7], "3000 to 3200": [0.2, 0.003, 0.0, 0.01, 0.6], "3200 to 3400": [0.2, 0.003, 0.0, 0.01, 0.3], "3400 to 3600": [1.6, 0.002, 0.0, 0.01, 2.0]}}, "dielectric_response": {"method": "Perturbation theory in r²SCAN+rVV10 by our DFT code, on a shifted 2×2×2 mesh, with the ions' part from the harmonic modes at Γ. One soft mode can dominate that part in a cell, so these are medians over every cell.", "known_error": "These weren't checked against measurements, and defect levels in a quenched cell's gap can inflate them. In 16 cells the electronic constant was a median 7% above that of a method in VASP, and the static one 11%.", "electronic_dielectric_constant": 4.74, "static_dielectric_constant": 8.41, "mean_born_charges_e": {"B": 2.07, "H": 0.21, "N": -2.09}}, "notes_on_the_results": {"remarks": ["3 of the 6 melts ended with crystallites or stacked layers, and are left out."]}, "run_times": ["r²SCAN+rVV10 relaxation, perturbation theory with a field and Allen–Feldman sums in our DFT code, 3 runs (104 to 108 atoms): 276 to 487 s each on 16 vCPUs (AMD EPYC)."]}